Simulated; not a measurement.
{"formula": "Ta7Se12", "space_group": "C2/m", "property": "one free layer's structure and bands, and the energy to peel it off the crystal", "method": {"name": "r²SCAN+rVV10", "program": "dft", "known_error": "Layers with moments or a Hubbard U are all but untested against measurement, and in our tests of r²SCAN+rVV10 on others its exfoliation energies lay within the wide scatter of measurements for three crystals and 35% under the one measurement for a fourth, and of gapless layers only graphene has been compared, whose work function it put 0.3 eV too low."}, "notes": ["The layer's values leave out spin–orbit coupling.", "The free layer keeps the order of spins that it has within the crystal, and no other was tried.", "r²SCAN can give a metal moments that the real one lacks, so the layer's may be false, and so may the bands that it has with them.", "The shortest contact between the crystal's layers is Se–Se.", "The layer was relaxed with about 14 Å of vacuum between its images, keeping its symmetry, and wasn't tested for distortions or unstable vibrations. Its cell is converged to about 0.3% by its stress, with any steps made between relaxations in fixed cells.", "The space group and the ground state are the bulk crystal's, as are the sizes of the errors in the later notes, though their warnings about the method hold for the layer too.", "The remaining notes are on the crystal's structure and ground state.", "The magnetic orders were compared without spin–orbit coupling, which is strong on Ta, and can change which is lowest.", "r²SCAN+rVV10 can give a metal moments that are too large, or that the real one lacks, and can choose the wrong order."], "caution": "Some of these results are doubtful; see the notes after them.", "structure": {"free_layer": {"layer_group_in_its_standard_setting": "p-31m", "cell": {"a": 5.961, "b": 5.961, "gamma": 120.0}, "columns": ["element", "x", "y", "height_Å", "moment_within_its_sphere_μB"], "atoms": [["Ta", 0.3333, 0.6667, -3.269, -0.03], ["Ta", 0.6667, 0.3333, -3.269, -0.03], ["Ta", 0.0, 0.0, -3.259, -0.02], ["Ta", 0.0, 0.0, 0.0, 0.56], ["Ta", 0.0, 0.0, 3.259, -0.02], ["Ta", 0.3333, 0.6667, 3.269, -0.03], ["Ta", 0.6667, 0.3333, 3.269, -0.03], ["Se", 0.0, 0.3327, -4.927, 0.0], ["Se", 0.3327, 0.0, -4.927, 0.0], ["Se", 0.6673, 0.6673, -4.927, 0.0], ["Se", 0.0, 0.3386, -1.575, -0.01], ["Se", 0.3386, 0.0, -1.575, -0.01], ["Se", 0.6614, 0.6614, -1.575, -0.01], ["Se", 0.0, 0.6614, 1.575, -0.01], ["Se", 0.3386, 0.3386, 1.575, -0.01], ["Se", 0.6614, 0.0, 1.575, -0.01], ["Se", 0.0, 0.6673, 4.927, 0.0], ["Se", 0.3327, 0.3327, 4.927, 0.0], ["Se", 0.6673, 0.0, 4.927, 0.0]], "relaxed_in": "r²SCAN+rVV10"}, "bulk_crystal": {"cell": {"a": 5.961, "b": 10.325, "c": 13.169, "beta": 98.68}, "sites": [["Ta", "2a", 0, 0, 0], ["Ta", "4i", 0.0838, 0, 0.251], ["Ta", "8j", 0.0839, 0.3334, 0.2516], ["Se", "4i", 0.2065, 0, 0.6214], ["Se", "4i", 0.2979, 0, 0.8788], ["Se", "8j", 0.2096, 0.1692, 0.1213], ["Se", "8j", 0.2073, 0.3335, 0.6214]], "relaxed_in": "r²SCAN+rVV10", "starting_structure": "a guess, made by putting other elements into another crystal's structure, and relaxing or resizing it with learned potentials"}}, "values": {"exfoliation_energy_meV_per_Å2": 25.6, "exfoliation_energy_meV_per_atom": 41, "exfoliation_energy_from_a_better_stacking_meV_per_Å2": 26.1, "layer_band_gap_eV": 0.0, "layer_states_at_fermi_level_per_eV_per_atom": 0.39, "layer_work_function_eV": 5.59, "layer_magnetic_order": "ferromagnetic", "layer_net_moment_μB_per_formula_unit": 0.57, "layer_thickness_between_outermost_nuclei_Å": 9.85, "layer_strain_when_freed_percent": 0.0, "layer_spacing_in_the_crystal_Å": 13.02, "shortest_contact_between_layers_Å": 3.73}, "ground_state": {"method": "r²SCAN+rVV10", "program": "dft", "energy_above_hull_meV_per_atom": 0, "magnetic_order": "ferromagnetic", "kind_of_order_is_decided_in_this_method": false}, "notes_on_the_results": {"notes": ["By an estimate from runs of rigid layers, the crystal would gain 0.6 meV/Å² by sliding its layers to another stacking.", "The remaining notes are on the crystal's structure and ground state.", "The magnetic order is undecided, since the lowest states are too close to rank with confidence."]}, "run_times": {"this_property": ["r²SCAN+rVV10 single point, 10 runs (19 atoms, spin-polarised): from 24 s (100 k-points, cell with vacuum) to 2.8 min (500 k-points) on 16 vCPUs (AMD EPYC), summing to 17 min.", "r²SCAN+rVV10 relaxation in a fixed cell, 2 runs (19 atoms, 100 k-points, spin-polarised, cell with vacuum, 4 steps): 30 s each on 16 vCPUs (AMD EPYC).", "r²SCAN+rVV10 single point with band energies (19 atoms, 100 k-points, bands at 47 k-points, spin-polarised, cell with vacuum): 45 s on 16 vCPUs (AMD EPYC).", "Together these used 4.9 vCPU-hours."]}}